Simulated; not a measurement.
{"subject": "Segregation of P in place of Al to the Σ3 (112)[1-10] symmetric tilt boundary of NiAl (CsCl type)", "series": ["Guests in place of Al at the Σ3 (112)[1-10] symmetric tilt boundary of NiAl (CsCl type), in which the guest changes", "P in place of Al at the grain boundaries of NiAl (CsCl type), in which the boundary changes"], "method": "Plane-wave PAW r²SCAN, at a cutoff of 480 eV, with no spin–orbit coupling, zero-point energy or entropy. The periodic cell has 176 sites and one guest for every 0.80 nm² of the boundary, 9.5 Å from its images. Its size is fixed, and its second boundary, whose atoms are held, is 13.0 Å away. The learned potential PET-MAD proposed forms at the boundary from 33 starts. r²SCAN relaxed 4 of those forms, mostly the likeliest to be lowest. The perfect crystal, in a cell of 128 sites, was searched likewise. Throughout, the perfect crystal included, the guest replaces one Al atom. It may prefer another sort of site, which isn't compared here. A guest beside a vacancy wasn't tried, and a large one may lie lower there. Relaxations ran to 0.015 eV/Å, looser than the program's default, on 5 k-points with a Gaussian smearing of 0.25 eV. Each energy is a single point on 29 k-points, at a smearing of 0.15 eV, with a search for lower electronic states, extrapolated to no smearing. In those the program solves a few k-points and interpolates to the rest, which isn't its default, and the search's trials take a coarser mesh. The other cells' meshes are about as dense. The other methods are such single points on r²SCAN's lowest structures, scaled to their own volume of NiAl: PBEsol (360 eV, lengths × 0.9993) and RPBE (360 eV, lengths × 1.0186). Neighbours are an element's atoms up to 1.25 times as far as its nearest. A Bader charge is left out where the program warned that the basins are ill-defined. A segregation energy is a form's energy less that of the guest's lowest form in the perfect crystal, so a negative one means that the boundary binds it. Whether the guest would dissolve or precipitate isn't tested.", "known_errors": "In our tests on 6 cases in conducting compounds, twice the area moved the lowest segregation energy by 0.03 eV on average (3% of the mean size, and at most 0.05 eV), and the change in the work of separation by 0.02 eV on average (2% of the mean size, and at most 0.03 eV). Harder searches on other potentials found a form over 0.05 eV lower, in the bulk or at the boundary, in 1 of 20 random cases, and on the faces in 1 of 20. The wider cells were of NiAl, RuAl and TiN, the searches were in those, ZrN and TaN, and neither had a silicide or an antisite.", "lab_check": "Too few measurements could be compared to pass or fail our segregation energies in conducting compounds. Against the only one, a loosely measured free energy in NiAl, r²SCAN bound the guest too strongly, by 438% of the measured size.", "clean_boundary": {"method": "r²SCAN", "crystal": "CsCl type", "sigma": 3, "disorientation_deg": 60.0, "energy_J_m2": 0.427, "excess_volume_A": 0.12, "work_of_separation_J_m2": 3.9, "roomiest_hole_radius_A": 1.81, "roomiest_hole_radius_in_the_bulk_A": 1.6, "repeat_in_coincidence_cells": 1, "found_by": "A search of 1,011 trials on interatomic potentials, ranked by the learned PET-MAD, varied the grains' slide, the boundary's number of atoms and its repeat, at the crystal's composition. r²SCAN relaxed the lowest candidates, and this is the lowest of those that ended soundly, or the simplest that ties with it."}, "in_the_perfect_crystal": [{"form": "in place of Al", "r²SCAN": {"site_without_the_guest": {"neighbours": "8 Ni at a mean 2.48 Å and 6 Al at a mean 2.86 Å", "Voronoi_volume_A3": 11.7}, "guest_to_neighbours_A": {"Ni": [2.36, 2.36, 2.36, 2.36, 2.36, 2.36, 2.36, 2.36], "Al": [2.93, 2.93, 2.93, 2.93, 2.93, 2.93]}, "guest_Voronoi_volume_A3": 10.6, "largest_move_of_the_host_A": 0.12, "guest_Bader_charge_e": -0.57}}], "at_the_boundary": [{"form": "in place of Al, 1.3 Å from the plane", "such_places_per_nm2": 9.96, "r²SCAN": {"site_without_the_guest": {"neighbours": "7 Ni at a mean 2.48 Å and 6 Al at a mean 2.82 Å", "Voronoi_volume_A3": 12.1}, "guest_to_neighbours_A": {"Ni": [2.26, 2.28, 2.28, 2.28, 2.41, 2.51, 2.52], "Al": [2.58, 2.82, 2.86, 2.87, 3.01, 3.02]}, "guest_Voronoi_volume_A3": 11.0, "largest_move_of_the_host_A": 0.15, "guest_Bader_charge_e": -0.76, "segregation_energy_eV": -0.39}}, {"form": "in place of Al, 2.4 Å from the plane (the tightest site)", "such_places_per_nm2": 9.96, "r²SCAN": {"site_without_the_guest": {"neighbours": "8 Ni at a mean 2.48 Å and 6 Al at a mean 2.86 Å", "Voronoi_volume_A3": 11.7}, "guest_to_neighbours_A": {"Ni": [2.3, 2.3, 2.35, 2.35, 2.35, 2.36, 2.36, 2.43], "Al": [2.91, 2.91, 2.92, 2.93, 2.93, 2.98]}, "guest_Voronoi_volume_A3": 10.5, "largest_move_of_the_host_A": 0.16, "segregation_energy_eV": -0.1}}, {"form": "in place of Al, on the plane (the roomiest site)", "such_places_per_nm2": 4.98, "r²SCAN": {"site_without_the_guest": {"neighbours": "8 Ni at a mean 2.51 Å and 6 Al at a mean 2.91 Å", "Voronoi_volume_A3": 12.3}, "guest_to_neighbours_A": {"Ni": [2.29, 2.29, 2.34, 2.43, 2.43, 2.44, 2.44, 2.44], "Al": [2.94, 2.94, 3.02, 3.02, 3.02, 3.02]}, "guest_Voronoi_volume_A3": 11.2, "largest_move_of_the_host_A": 0.23, "guest_Bader_charge_e": -0.54, "segregation_energy_eV": -0.09}}, {"form": "in place of Al, 3.6 Å from the plane", "such_places_per_nm2": 9.96, "r²SCAN": {"site_without_the_guest": {"neighbours": "8 Ni at a mean 2.48 Å and 6 Al at a mean 2.86 Å", "Voronoi_volume_A3": 11.7}, "guest_to_neighbours_A": {"Ni": [2.28, 2.32, 2.34, 2.34, 2.35, 2.37, 2.37, 2.38], "Al": [2.87, 2.93, 2.93, 2.94, 2.94, 2.95]}, "guest_Voronoi_volume_A3": 10.4, "largest_move_of_the_host_A": 0.19, "segregation_energy_eV": -0.05}}], "lowest_form": {"segregation_energy_eV": {"r²SCAN": -0.39, "PBEsol": -0.36, "RPBE": -0.38}, "agreement": "The methods agree on the sign. In r²SCAN, PBEsol and RPBE the boundary binds the guest. They span 0.03 eV, or 8% of the largest."}, "cohesion": {"method": "The cell is parted at a weak cut, though not the weakest, by 13 Å of vacuum, with a dipole correction, and relaxed. The change in the work of separation is the guest's energy on the faces less that in its lowest form at the boundary (Rice and Wang's measure), so a positive one strengthens it and a negative one embrittles it. This is ideal brittle parting, with no plasticity, and it matters only as far as the guest gathers there. r²SCAN relaxed 2 of the potential's forms on the faces.", "lab_check": "Too few measurements could be compared to pass or fail our changes to cohesion in conducting compounds. r²SCAN had the right sign for 0 of 2 guests that mechanical tests find to strengthen NiAl's boundaries, or for 2 of 2 with the guest left where the cut finds it. No other compound was checked.", "with_the_guest_in_its_lowest_form_on_or_just_under_either_face": {"form": "in place of Al, in the outermost plane of a face that ends in Al and Ni", "r²SCAN": {"site_without_the_guest": {"neighbours": "5 Ni at a mean 2.47 Å and 3 Al at a mean 2.81 Å"}, "guest_to_neighbours_A": {"Ni": [2.29, 2.33, 2.36, 2.36, 2.43], "Al": [2.76, 2.76, 2.84]}, "largest_move_of_the_host_A": 0.12, "guest_Bader_charge_e": -0.69, "change_in_work_function_eV": 0.1, "segregation_energy_eV": -1.74}, "change_in_work_of_separation_eV_per_guest": {"r²SCAN": -1.35, "PBEsol": -1.11, "RPBE": -1.24}, "at_this_coverage": {"r²SCAN": {"J_m2": -0.27, "percent_of_the_clean_work": -6.9}}, "agreement": "The methods agree on the sign. In r²SCAN, PBEsol and RPBE it lowers the work of this parting, which may not be the easiest. They span 0.24 eV, or 18% of the largest."}, "with_the_guest_left_where_that_cut_finds_it": "the same form"}, "structure": {"about": "The lowest form at the boundary, relaxed in r²SCAN, in Å, from the guest outwards. The boundary is normal to z.", "cell": [[8.1, 4.96, 0.0], [-8.1, 4.96, 0.0], [0.0, 0.0, 25.951]], "atoms": "P 0.00 0.00 0.00; Ni 0.00 -0.80 -2.12; Ni -1.92 0.80 -0.92; Ni 1.93 0.80 -0.92; Ni 0.00 -2.28 0.11; Ni 0.00 2.41 0.10; Ni -1.99 -0.79 1.32; Ni 2.00 -0.79 1.32; Al 0.00 0.06 2.58; Al 0.00 1.70 -2.25; Al -2.07 -1.68 -1.05; Al 2.07 -1.68 -1.05; Al -2.05 1.71 1.39; Al 2.06 1.71 1.39; Ni 0.00 -2.41 2.63; Ni 0.00 2.58 2.63; Al -2.01 0.01 -3.36; Al 2.02 0.01 -3.36; Al 0.00 -3.29 -2.19; Al -2.01 3.30 -1.03; Al 2.02 3.30 -1.03; Al -4.04 0.00 0.04; Al 4.04 0.00 0.04; Al -2.01 -3.28 1.35; Al 2.02 -3.28 1.35; Ni -2.00 0.87 3.69; Ni 2.00 0.87 3.69; Al -2.01 -1.61 3.72; Al 2.02 -1.61 3.72; Ni 0.00 0.84 -4.54; Ni -2.03 -2.48 -3.37; Ni 2.04 -2.48 -3.37; Ni -2.02 2.49 -3.40; Ni 2.03 2.49 -3.40; Ni 0.00 4.14 -2.22; Ni -4.06 -0.86 -2.24; Ni 4.07 -0.86 -2.24; Ni -4.06 -2.45 0.09; Ni 4.07 -2.45 0.09; Al 0.00 -1.64 -4.52; Al -4.04 0.06 2.65; Al 4.05 0.06 2.65; Al -4.01 1.64 -2.20; Al 4.02 1.64 -2.20; Al 0.00 4.96 0.06; Ni 0.00 -0.79 4.91; Al 0.00 1.70 4.91; Ni -4.04 -2.39 2.61; Ni 4.05 -2.39 2.61; Al -2.03 3.36 3.74; Al 2.03 3.35 3.74; Al 0.00 -4.91 2.66; Al 0.00 3.33 -4.57; Al 0.00 -3.26 4.92; Ni -4.04 0.82 -4.52; Ni 0.00 -4.12 -4.52; Ni 4.04 0.82 -4.52; Ni -2.02 -0.79 -5.73; Ni 2.02 -0.79 -5.73; Ni -6.07 0.82 -1.00; Ni 6.07 0.82 -1.00; Ni -6.07 -0.80 1.35; Ni 6.07 -0.80 1.35; Al -2.02 1.68 -5.72; Al 2.03 1.68 -5.72; Al -4.04 -1.65 -4.56; Al 4.05 -1.65 -4.56; Al -2.02 0.04 6.07; Al 2.03 0.04 6.07; Ni -4.04 -0.80 4.92; Ni 4.05 -0.80 4.92; Ni 0.00 4.16 4.93; Al -4.04 1.70 4.91; Al 4.05 1.70 4.91; Ni -2.02 -2.44 6.08; Ni 2.03 -2.44 6.08; Al -2.02 -3.28 -5.71; Al 2.03 -3.28 -5.71; Ni -2.02 2.51 6.09; Ni 2.03 2.51 6.09; Al 0.00 0.02 -6.90; Al -6.07 0.01 -3.37; Al 6.08 0.01 -3.37; Ni -6.07 0.89 3.71; Ni 6.07 0.89 3.71; Ni 0.00 0.85 7.23; Ni 0.00 -2.45 -6.87; Ni 0.00 2.51 -6.90; Al 0.00 -1.62 7.25; Al -4.04 0.02 -6.90; Al 0.00 3.34 7.26; Al 4.05 0.02 -6.90; Ni 0.00 -4.11 7.23; Ni -4.04 0.85 7.23; Ni 4.05 0.85 7.23; Ni -2.02 0.86 -8.04; Ni 2.03 0.86 -8.04; Ni -4.05 -2.45 -6.89; Ni 4.05 -2.45 -6.89; Ni -6.07 -0.79 -5.74; Ni 6.07 -0.79 -5.74; Al -4.05 -1.62 7.26; Al -2.02 -1.63 -8.06; Al 2.03 -1.63 -8.06; Al 4.05 -1.62 7.26; Al 0.00 -4.93 -6.89; Al -6.07 0.04 6.08; Al 6.08 0.04 6.08; Ni -2.02 -0.78 8.44; Ni 2.03 -0.78 8.44; Al -2.02 1.70 8.41; Al 2.03 1.70 8.41; Al -2.02 3.33 -8.06; Al 2.03 3.33 -8.06; Al -2.02 -3.26 8.41; Al 2.03 -3.26 8.41; Ni 0.00 -0.81 -9.27; Al 0.00 1.68 -9.24; Al 0.00 0.04 9.60; Al 0.00 -3.28 -9.23; Ni 0.00 -2.44 9.59; Ni 0.00 2.52 9.59; Ni -6.07 0.86 -8.04; Ni 6.08 0.86 -8.04; Ni -4.04 -0.81 -9.27; Ni 4.05 -0.81 -9.27; Ni 0.00 4.15 -9.27; Al -4.05 1.68 -9.24; Al 4.06 1.68 -9.24; Al -4.04 0.04 9.60; Al 4.05 0.04 9.60; Ni -6.07 -0.78 8.44; Ni 6.08 -0.77 8.44; Al -2.02 0.02 -10.32; Al 2.03 0.02 -10.32; Ni -4.05 -2.44 9.59; Ni 4.05 -2.44 9.59; Al 0.00 -4.92 9.60; Ni -2.02 2.47 -10.36; Ni 2.03 2.47 -10.36; Ni -2.02 -2.49 -10.36; Ni 2.03 -2.49 -10.36; Ni -2.02 0.87 10.74; Ni 2.03 0.87 10.74; Al -2.02 -1.62 10.76; Al 2.03 -1.62 10.76; Al -2.02 3.34 10.76; Al 2.03 3.34 10.76; Ni 0.01 0.86 -11.62; Al 0.01 -1.62 -11.62; Al -6.07 0.02 -10.32; Al 6.08 0.02 -10.32; Ni 0.00 -0.81 11.97; Al 0.00 1.68 11.94; Al 0.00 3.34 -11.62; Ni 0.00 -4.10 -11.62; Ni -4.05 0.86 -11.62; Ni 4.05 0.86 -11.62; Ni -6.07 0.87 10.74; Ni 6.08 0.87 10.74; Al 0.00 -3.28 11.94; Al -4.05 -1.62 -11.62; Al 4.05 -1.62 -11.62; Ni -4.04 -0.81 11.97; Ni 4.05 -0.81 11.97; Ni 0.00 4.15 11.97; Al -4.05 1.68 11.94; Al 4.05 1.68 11.94; Al -2.02 0.02 -12.93; Al 2.03 0.02 -12.93; Ni -2.02 2.47 -12.88; Ni 2.03 2.47 -12.88; Ni -2.02 -2.49 -12.88; Ni 2.03 -2.49 -12.88; Al -6.07 0.02 -12.93; Al 6.08 0.02 -12.93"}, "run_times": ["relaxations with the learned potential PET-MAD, which propose the guest's sites, 3 runs (128 to 176 atoms): 72 to 283 s each on 16 vCPUs (AMD EPYC).", "r²SCAN relaxation, 9 runs (128 to 176 atoms): 86 to 403 s each on 8 vCPUs (AMD EPYC).", "r²SCAN single point, with a search for lower electronic states, in the DFT code, 8 runs (128 to 176 atoms): 30 to 70 s each on one H200.", "r²SCAN single point, with a search for lower electronic states, in the DFT code (128 atoms): 319 s on 16 vCPUs (AMD EPYC).", "PBEsol stresses of the perfect crystal, for its lattice, in the DFT code (2 atoms): 5 s on 16 vCPUs (AMD EPYC).", "PBEsol single point, with a search for lower electronic states, in the DFT code, 3 runs (128 to 176 atoms): 17 to 42 s each on one H200.", "PBEsol single point, with a search for lower electronic states, in the DFT code, 3 runs (128 to 176 atoms): 56 to 456 s each on 16 vCPUs (AMD EPYC).", "RPBE stresses of the perfect crystal, for its lattice, in the DFT code (2 atoms): 7 s on 16 vCPUs (AMD EPYC).", "RPBE single point, with a search for lower electronic states, in the DFT code, 2 runs (128 to 176 atoms): 20 s each on one H200.", "RPBE single point, with a search for lower electronic states, in the DFT code, 3 runs (128 to 176 atoms): 88 to 394 s each on 16 vCPUs (AMD EPYC).", "r²SCAN relaxation, 3 runs (176 atoms): 14 to 15 s each on one H200.", "RPBE single point, with a search for lower electronic states, in the DFT code (176 atoms): 30 s on one H100."]}